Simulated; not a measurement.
{"formula": "Ca4Au3Sn", "space_group": "Pmm2", "property": "electric field gradients and quadrupole couplings", "method": {"name": "r²SCAN", "program": "dft", "known_error": "These runs use's own PAW data, which differ from the ground state's."}, "notes": ["The gradients are for atoms at rest. Vzz is the tensor's principal value of largest size. A coupling is the size of eQVzz/h, for the isotope's tabulated quadrupole moment Q (Stone, IAEA, INDC(NDS)-0833, 2021). A site's number counts its element's sites in the structure's order.", "Spin–orbit coupling is left out, which can move the gradients at and beside Au and Sn. In our tests it moved some heavy elements' by next to nothing, and Bi's in Bi₂Se₃ by over half."], "caution": "Some of these results are doubtful; see the notes after them.", "values": {"sites": {"Ca1": {"Vzz_1e21_V_per_m2": 1.19, "asymmetry": 0.17, "isotope": "43Ca", "quadrupole_coupling_size_MHz": 1.17, "highest_NQR_line_MHz": 0.25}, "Ca2": {"Vzz_1e21_V_per_m2": -0.37, "asymmetry": 0.72, "isotope": "43Ca", "quadrupole_coupling_size_MHz": 0.365, "highest_NQR_line_MHz": 0.074}, "Ca3": {"Vzz_1e21_V_per_m2": -0.86, "asymmetry": 0.83, "isotope": "43Ca", "quadrupole_coupling_size_MHz": 0.85, "highest_NQR_line_MHz": 0.169}, "Ca4": {"Vzz_1e21_V_per_m2": -0.62, "asymmetry": 0.36, "isotope": "43Ca", "quadrupole_coupling_size_MHz": 0.616, "highest_NQR_line_MHz": 0.13}, "Au1": {"Vzz_1e21_V_per_m2": 14.4, "asymmetry": 0.81, "Vzz_axis": "along a", "isotope": "197Au", "quadrupole_coupling_size_MHz": 190, "highest_NQR_line_MHz": 105}, "Au2": {"Vzz_1e21_V_per_m2": 12.6, "asymmetry": 0.86, "Vzz_axis": "along a", "isotope": "197Au", "quadrupole_coupling_size_MHz": 166, "highest_NQR_line_MHz": 92.8}, "Au3": {"Vzz_1e21_V_per_m2": 27.5, "asymmetry": 0.28, "Vzz_axis": "along a", "isotope": "197Au", "quadrupole_coupling_size_MHz": 364, "highest_NQR_line_MHz": 184}, "Sn": {"Vzz_1e21_V_per_m2": 14.0, "asymmetry": 0.39}}}, "structure": {"cell": {"a": 3.98, "b": 4.687, "c": 11.258}, "sites": [["Ca", "1a", 0, 0, 0], ["Ca", "1b", 0, 0.5, 0.2931], ["Ca", "1c", 0.5, 0, 0.5016], ["Ca", "1d", 0.5, 0.5, 0.7772], ["Au", "1a", 0, 0, 0.7187], ["Au", "1b", 0, 0.5, 0.5666], ["Au", "1c", 0.5, 0, 0.2268], ["Sn", "1d", 0.5, 0.5, 0.0656]], "relaxed_in": "r²SCAN", "starting_structure": "a calculated one from the Alexandria database"}, "ground_state": {"method": "r²SCAN", "program": "dft", "energy_above_hull_meV_per_atom": 38, "magnetic_order": "none"}, "notes_on_the_results": {"notes": ["By Löwdin's projections in the DFT code, Au1's d orbitals hold 9.73 electrons, and dxy + dx²−y² − (dxz + dyz)/2 − dz² is −0.01, with z along the axis of Vzz; Au2's d orbitals hold 9.72 electrons, and dxy + dx²−y² − (dxz + dyz)/2 − dz² is −0.01, with z along the axis of Vzz; Au3's d orbitals hold 9.68 electrons, and dxy + dx²−y² − (dxz + dyz)/2 − dz² is −0.03, with z along the axis of Vzz. These counts move charge from anions to cations, so they compare only between sites with like neighbours, and to about 0.03 electron. A positive imbalance makes Vzz more positive, but uneven p orbitals, which aren't counted, often outweigh it.", "The gradient at Au1, Au2 and Au3 is less sure than the known error says. Those of linear gold(I) were 11 to 38% too small, and those of square-planar gold(III) up to 1.9 mm/s off, most of all where the measured one is near zero.", "At Ca1, Ca2, Ca3, Ca4 and Sn, a coarser mesh of k-points may change the gradient by up to a quarter, or by 0.04 × 10²¹ V/m² where it is small.", "Where the asymmetry is near 1, Vzz's sign and axis say little.", "The remaining notes are on the crystal's structure and ground state.", "Another structure of this formula, one from Alexandria in space group R-3m, lies 16 meV per atom below the crystal."]}, "run_times": {"this_property": ["r²SCAN single point with electric field gradients (8 atoms, 1,950 k-points): 6.4 min on 4 vCPUs (Intel Xeon).", "r²SCAN single point with electric field gradients on a coarser k-mesh as a check (8 atoms, 880 k-points): 75 s on 4 vCPUs (Intel Xeon).", "r²SCAN single point (8 atoms, 432 k-points): 61 s on 4 vCPUs (AMD EPYC).", "Together these used 35 vCPU-minutes."]}}